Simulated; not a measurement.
{"formula": "NiCu3", "space_group": "P-6m2", "property": "altermagnetism and spin splitting", "method": {"name": "r²SCAN", "program": "dft", "known_error": "Its classing of a given order agreed with a second analysis for all 137 antiferromagnets in our tests, so it is as sure as the calculated order and structure."}, "caution": "The crystal's structure or ground state is in some doubt; see the notes after the results.", "values": {"is_altermagnet": false, "largest_spin_moment_within_a_sphere_μB": 0.39}, "structure": {"cell": {"a": 2.497, "c": 8.264}, "sites": [["Ni", "1a", 0, 0, 0], ["Cu", "1b", 0, 0, 0.5], ["Cu", "2h", "1/3", "2/3", 0.247]], "relaxed_in": "r²SCAN", "starting_structure": "a calculated one from the Alexandria database"}, "ground_state": {"method": "r²SCAN", "program": "dft", "energy_above_hull_meV_per_atom": 29, "magnetic_order": "antiferromagnetic", "kind_of_order_is_decided_in_this_method": false}, "notes_on_the_results": {"notes": ["In the calculated order, spins are parallel out to 7.49 Å, and opposed in all of the Ni–Ni pairs at 8.26 Å and in all at 8.63 Å. The real crystal's pattern can be another.", "It isn't an altermagnet, since a translation takes one spin's atoms to the other's, which makes the two spins' bands the same at every k-point. None of the orders that were searched is one.", "The remaining notes are on the crystal's structure and ground state.", "The magnetic order is undecided, since the lowest states are too close to rank with confidence. DFT often gives a metal weak moments that the real one lacks, so this one's may not be real."]}}